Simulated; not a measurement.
{"formula": "Sr5Si2I2", "space_group": "Cmce", "property": "Bader charges", "method": {"name": "r²SCAN+rVV10, with Bader's analysis of the density", "program": "our DFT code", "known_error": "In our tests on over 100 crystals, our DFT code's and VASP's mean charges of an element differed by 0.01 e in the median, and by about 0.3 e at most, in perchlorates, where our DFT code's match a calculation with all the electrons."}, "notes": ["A Bader charge is not an oxidation state: in a salt it's usually smaller, and in an alloy it also counts how the atoms share the space.", "Our own script averages the atoms' charges, and gives any maximum of the density on a bond between two like atoms of a non-metal or metalloid to those atoms.", "The values leave out spin–orbit coupling."], "caution": "The crystal's structure or ground state is in some doubt; see the notes after the results.", "values": {"mean_charges_e": {"Sr": 1.33, "Si": -2.39, "I": -0.93}, "mean_basin_volumes_Å3": {"Sr": 22.7, "Si": 48.6, "I": 57.6}}, "structure": {"cell": {"a": 16.497, "b": 8.886, "c": 8.901}, "sites": [["Sr", "4a", 0, 0, 0], ["Sr", "16g", 0.1097, 0.1438, 0.3574], ["Si", "8f", 0, 0.1609, 0.6605], ["I", "8d", 0.2091, 0, 0]], "relaxed_in": "r²SCAN+rVV10", "starting_structure": "a calculated one from the Alexandria database"}, "ground_state": {"method": "r²SCAN+rVV10", "program": "our DFT code", "energy_above_hull_meV_per_atom": 40, "magnetic_order": "none"}, "notes_on_the_results": {"notes": ["The remaining notes are on the crystal's structure and ground state.", "In r²SCAN+rVV10, a gap as narrow as this crystal's is often half the real one, or less."]}, "run_times": {"this_property": ["Our DFT code, r²SCAN+rVV10 single point with Bader charges (18 atoms, 72 k-points): 25 s on 16 vCPUs (Intel Xeon)."]}}